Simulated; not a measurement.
{"formula": "C12H9ClN2O4", "space_group": "P-1", "property": "spin–orbit splittings at the band edges", "method": {"name": "r²SCAN with spin–orbit coupling", "program": "dft", "known_error": "In our tests on 11 semiconductors with no atom heavier than tellurium, r²SCAN's split-off energies were typically 5% under the measured ones (in Carrier and Wei, arXiv:cond-mat/0403409), while its gaps are usually too narrow, and its spin splittings have had only one test against measurement (Sakano et al., arXiv:1205.3005)."}, "notes": ["The bands, and so the gap, were made self-consistent with spin–orbit coupling, with no atom moved.", "The crystal has an inversion, which with time reversal keeps every level twofold, so no band's spins are split.", "Coordinates of k are in the reciprocal axes of the conventional cell.", "The remaining notes are on the crystal's structure and ground state.", "In a crystal of molecules, the gap in r²SCAN+rVV10 was typically 35 to 45% narrower than by G₀W₀ in our tests."], "structure": {"cell": {"a": 5.721, "b": 9.435, "c": 10.339, "alpha": 93.04, "beta": 101.41, "gamma": 97.31}, "sites": [["C", "2i", -0.0031, 0.155, 0.2242], ["C", "2i", 0.0062, 0.1658, 0.3623], ["C", "2i", 0.1888, 0.9078, 0.5933], ["C", "2i", 0.1923, 0.2312, 0.1777], ["C", "2i", 0.2071, 0.2477, 0.4504], ["C", "2i", 0.366, 0.9886, 0.8192], ["C", "2i", 0.375, 0.9853, 0.6842], ["C", "2i", 0.3662, 0.292, -0.0043], ["C", "2i", 0.3904, 0.3112, 0.2661], ["C", "2i", 0.3929, 0.3175, 0.4043], ["C", "2i", 0.42, 0.6209, 0.7865], ["C", "2i", 0.4303, 0.6329, 0.9211], ["H", "2i", 0.039, 0.1742, -0.0174], ["H", "2i", 0.1885, 0.9006, 0.4882], ["H", "2i", 0.2085, 0.2535, 0.5553], ["H", "2i", 0.2652, 0.5592, 0.7202], ["H", "2i", 0.2847, 0.584, 0.9636], ["H", "2i", 0.3419, 0.2829, 0.8891], ["H", "2i", 0.5147, 0.0482, 0.8918], ["H", "2i", 0.4524, 0.6227, 0.5284], ["H", "2i", 0.5297, 0.0434, 0.6554], ["O", "2i", 0.0742, 0.5634, 0.1346], ["O", "2i", 0.092, 0.6177, 0.3629], ["O", "2i", 0.1055, 0.8052, 0.2194], ["O", "2i", 0.4379, 0.6771, 0.2724], ["N", "2i", 0.1859, 0.9214, 0.8652], ["N", "2i", 0.1882, 0.2272, 0.0462], ["Cl", "2i", 0.1777, 0.6648, 0.2478]], "relaxed_in": "r²SCAN+rVV10", "starting_structure": "a measured one from the Crystallography Open Database"}, "values": {"r²SCAN_gap_without_the_coupling_eV": 2.79, "r²SCAN_gap_with_the_coupling_eV": 2.79, "valence_top_at": "zone-boundary point k = (0.5, 0, −0.5)", "conduction_bottom_at": "Γ", "valence_spin_splitting_meV": 0, "valence_spin_splitting_coefficient_α_eV_Å": 0, "conduction_spin_splitting_meV": 0, "conduction_spin_splitting_coefficient_α_eV_Å": 0}, "ground_state": {"method": "r²SCAN+rVV10", "program": "dft", "energy_above_hull_meV_per_atom": 510, "magnetic_order": "none"}, "notes_on_the_results": {"notes": ["Without the coupling, neither edge is a threefold level that lies clear of the other bands, so no split-off energy is given.", "The remaining notes are on the crystal's structure and ground state.", "Its volume ends 7% smaller than in the measured structure from which it began. The calculation leaves out thermal and zero-point expansion."]}, "run_times": {"this_property": ["r²SCAN single point, 2 runs (56 atoms): 15 s (20 k-points) and 27 s (84 k-points) on 16 vCPUs (Intel Xeon).", "r²SCAN single point with band energies, 2 runs (56 atoms, 20 k-points): 36 s (bands at 66 k-points) and 42 s (bands at 104 k-points) on 16 vCPUs (Intel Xeon).", "r²SCAN+SOC single point with band energies (56 atoms, 20 k-points, with a search for the band edges over many further k-points): 29 s on 16 vCPUs (Intel Xeon).", "Together these used 40 vCPU-minutes."]}}